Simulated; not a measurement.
{"formula": "V2Se9", "space_group": "C2/c", "property": "infrared spectrum", "method": {"name": "r²SCAN+rVV10, from the harmonic vibrations at Γ and the Born charges, with those charges from Berry phases, and with the electronic permittivity in PBEsol+U (U = 2.4 eV on V)", "program": "dft", "known_error": "In our tests of r²SCAN on 200 measured infrared and Raman lines of 41 crystals, half of the frequencies were within 1.6% and nine in ten within 7%, soft ones worst, but no intensity was compared with a measurement; none of those tests was on a magnet."}, "notes": ["By symmetry, the optical modes are 16Ag + 17Bg, seen in Raman spectra alone; and 15Au + 15Bu, seen in infrared spectra alone.", "Only a few kinds of bond are examined in naming a mode's motion, so it may also stretch others.", "The magnetic order has less symmetry than the atoms, and the modes are averaged over its domains, so any splitting that it causes is left out.", "The lines are at their harmonic, transverse frequencies. Stability away from Γ wasn't calculated. Intensities are areas, averaged over directions and for a mole of the formula as it's written. A relative one has the largest as 100, and is null where symmetry forbids the line. Brackets give the direction of the field that is absorbed. Only the main shares of the kinetic energy are given.", "The remaining notes are on the crystal's structure and ground state.", "Without a U, the gap in r²SCAN+rVV10 of a compound with moments on an open d shell can be several times too narrow.", "r²SCAN+rVV10 can choose the wrong magnetic order, or give one to a crystal that really has none."], "caution": "Some of these results are doubtful; see the notes after them.", "structure": {"cell": {"a": 10.705, "b": 12.461, "c": 8.146, "beta": 94.73}, "sites": [["V", "8f", 0.126, 0.2328, 0.4117], ["Se", "4e", 0, 0.0852, 0.25], ["Se", "8f", 0.0599, 0.1512, 0.9609], ["Se", "8f", 0.1011, 0.3109, 0.1093], ["Se", "8f", 0.1658, 0.341, 0.676], ["Se", "8f", 0.2396, 0.4139, 0.4441]], "relaxed_in": "r²SCAN+rVV10", "starting_structure": "a guess, made by putting other elements into another crystal's structure, and relaxing or resizing it with learned potentials"}, "values": {"infrared_active_lines": 30, "strongest_line_cm-1": 87, "its_intensity_km_per_mol": 145, "total_intensity_km_per_mol": 588, "highest_polar_longitudinal_frequency_cm-1": 345, "lines": [{"frequency_cm-1": 18, "symmetry": "Bg", "relative_intensity": null, "raman_active": true, "kinetic_energy": "Se 100%"}, {"frequency_cm-1": 38, "symmetry": "Au (∥ b)", "relative_intensity": 0, "raman_active": false, "kinetic_energy": "Se 93%"}, {"frequency_cm-1": 46, "symmetry": "Bu (⊥ b)", "relative_intensity": 19, "raman_active": false, "kinetic_energy": "Se 91%"}, {"frequency_cm-1": 51, "symmetry": "Ag", "relative_intensity": null, "raman_active": true, "kinetic_energy": "Se 93%"}, {"frequency_cm-1": 51, "symmetry": "Bg", "relative_intensity": null, "raman_active": true, "kinetic_energy": "Se 94%"}, {"frequency_cm-1": 62, "symmetry": "Ag", "relative_intensity": null, "raman_active": true, "kinetic_energy": "Se 100%"}, {"frequency_cm-1": 62, "symmetry": "Bu (⊥ b)", "relative_intensity": 6, "raman_active": false, "kinetic_energy": "Se 99%"}, {"frequency_cm-1": 75, "symmetry": "Bg", "relative_intensity": null, "raman_active": true, "kinetic_energy": "Se 97%"}, {"frequency_cm-1": 84, "symmetry": "Bg", "relative_intensity": null, "raman_active": true, "kinetic_energy": "Se 89%"}, {"frequency_cm-1": 87, "symmetry": "Bu (⊥ b)", "relative_intensity": 100, "raman_active": false, "kinetic_energy": "Se 94%", "motion": "stretches Se–Se"}, {"frequency_cm-1": 91, "symmetry": "Au (∥ b)", "relative_intensity": 0, "raman_active": false, "kinetic_energy": "Se 94%"}, {"frequency_cm-1": 95, "symmetry": "Bu (⊥ b)", "relative_intensity": 64, "raman_active": false, "kinetic_energy": "Se 100%"}, {"frequency_cm-1": 96, "symmetry": "Bg", "relative_intensity": null, "raman_active": true, "kinetic_energy": "Se 96%"}, {"frequency_cm-1": 97, "symmetry": "Ag", "relative_intensity": null, "raman_active": true, "kinetic_energy": "Se 96%"}, {"frequency_cm-1": 105, "symmetry": "Au (∥ b)", "relative_intensity": 1, "raman_active": false, "kinetic_energy": "Se 97%"}, {"frequency_cm-1": 108, "symmetry": "Ag", "relative_intensity": null, "raman_active": true, "kinetic_energy": "Se 95%"}, {"frequency_cm-1": 108, "symmetry": "Bg", "relative_intensity": null, "raman_active": true, "kinetic_energy": "Se 94%"}, {"frequency_cm-1": 113, "symmetry": "Au (∥ b)", "relative_intensity": 0, "raman_active": false, "kinetic_energy": "Se 93%"}, {"frequency_cm-1": 117, "symmetry": "Bu (⊥ b)", "relative_intensity": 17, "raman_active": false, "kinetic_energy": "Se 99%"}, {"frequency_cm-1": 117, "symmetry": "Au (∥ b)", "relative_intensity": 0, "raman_active": false, "kinetic_energy": "Se 96%"}, {"frequency_cm-1": 119, "symmetry": "Bg", "relative_intensity": null, "raman_active": true, "kinetic_energy": "Se 99%"}, {"frequency_cm-1": 120, "symmetry": "Bu (⊥ b)", "relative_intensity": 6, "raman_active": false, "kinetic_energy": "Se 95%"}, {"frequency_cm-1": 122, "symmetry": "Ag", "relative_intensity": null, "raman_active": true, "kinetic_energy": "Se 95%"}, {"frequency_cm-1": 125, "symmetry": "Bg", "relative_intensity": null, "raman_active": true, "kinetic_energy": "Se 99%"}, {"frequency_cm-1": 126, "symmetry": "Ag", "relative_intensity": null, "raman_active": true, "kinetic_energy": "Se 99%"}, {"frequency_cm-1": 131, "symmetry": "Au (∥ b)", "relative_intensity": 0, "raman_active": false, "kinetic_energy": "Se 100%"}, {"frequency_cm-1": 136, "symmetry": "Ag", "relative_intensity": null, "raman_active": true, "kinetic_energy": "Se 97%"}, {"frequency_cm-1": 137, "symmetry": "Bu (⊥ b)", "relative_intensity": 3, "raman_active": false, "kinetic_energy": "Se 100%"}, {"frequency_cm-1": 138, "symmetry": "Au (∥ b)", "relative_intensity": 0, "raman_active": false, "kinetic_energy": "Se 98%"}, {"frequency_cm-1": 141, "symmetry": "Bg", "relative_intensity": null, "raman_active": true, "kinetic_energy": "Se 100%"}, {"frequency_cm-1": 141, "symmetry": "Bu (⊥ b)", "relative_intensity": 9, "raman_active": false, "kinetic_energy": "Se 99%"}, {"frequency_cm-1": 146, "symmetry": "Ag", "relative_intensity": null, "raman_active": true, "kinetic_energy": "Se 100%"}, {"frequency_cm-1": 146, "symmetry": "Bg", "relative_intensity": null, "raman_active": true, "kinetic_energy": "Se 98%"}, {"frequency_cm-1": 147, "symmetry": "Au (∥ b)", "relative_intensity": 4, "raman_active": false, "kinetic_energy": "Se 100%"}, {"frequency_cm-1": 147, "symmetry": "Bg", "relative_intensity": null, "raman_active": true, "kinetic_energy": "Se 98%"}, {"frequency_cm-1": 148, "symmetry": "Bu (⊥ b)", "relative_intensity": 2, "raman_active": false, "kinetic_energy": "Se 100%"}, {"frequency_cm-1": 153, "symmetry": "Ag", "relative_intensity": null, "raman_active": true, "kinetic_energy": "Se 98%"}, {"frequency_cm-1": 157, "symmetry": "Bg", "relative_intensity": null, "raman_active": true, "kinetic_energy": "Se 100%"}, {"frequency_cm-1": 164, "symmetry": "Bu (⊥ b)", "relative_intensity": 4, "raman_active": false, "kinetic_energy": "Se 100%"}, {"frequency_cm-1": 175, "symmetry": "Ag", "relative_intensity": null, "raman_active": true, "kinetic_energy": "Se 98%"}, {"frequency_cm-1": 178, "symmetry": "Au (∥ b)", "relative_intensity": 4, "raman_active": false, "kinetic_energy": "Se 99%"}, {"frequency_cm-1": 179, "symmetry": "Ag", "relative_intensity": null, "raman_active": true, "kinetic_energy": "Se 97%"}, {"frequency_cm-1": 183, "symmetry": "Au (∥ b)", "relative_intensity": 7, "raman_active": false, "kinetic_energy": "Se 99%"}, {"frequency_cm-1": 262, "symmetry": "Bg", "relative_intensity": null, "raman_active": true, "kinetic_energy": "Se 55%, V 45%"}, {"frequency_cm-1": 262, "symmetry": "Ag", "relative_intensity": null, "raman_active": true, "kinetic_energy": "Se 63%, V 37%", "motion": "stretches Se–Se"}, {"frequency_cm-1": 266, "symmetry": "Au (∥ b)", "relative_intensity": 7, "raman_active": false, "kinetic_energy": "Se 85%, V 15%", "motion": "stretches Se–Se"}, {"frequency_cm-1": 269, "symmetry": "Bu (⊥ b)", "relative_intensity": 1, "raman_active": false, "kinetic_energy": "Se 91%", "motion": "stretches Se–Se"}, {"frequency_cm-1": 273, "symmetry": "Bg", "relative_intensity": null, "raman_active": true, "kinetic_energy": "Se 52%, V 48%"}, {"frequency_cm-1": 283, "symmetry": "Ag", "relative_intensity": null, "raman_active": true, "kinetic_energy": "V 54%, Se 46%"}, {"frequency_cm-1": 289, "symmetry": "Bu (⊥ b)", "relative_intensity": 52, "raman_active": false, "kinetic_energy": "V 78%, Se 22%"}, {"frequency_cm-1": 293, "symmetry": "Au (∥ b)", "relative_intensity": 0, "raman_active": false, "kinetic_energy": "V 52%, Se 48%"}, {"frequency_cm-1": 294, "symmetry": "Bu (⊥ b)", "relative_intensity": 12, "raman_active": false, "kinetic_energy": "Se 58%, V 42%", "motion": "stretches Se–Se"}, {"frequency_cm-1": 299, "symmetry": "Au (∥ b)", "relative_intensity": 3, "raman_active": false, "kinetic_energy": "V 65%, Se 35%"}, {"frequency_cm-1": 311, "symmetry": "Ag", "relative_intensity": null, "raman_active": true, "kinetic_energy": "V 67%, Se 33%"}, {"frequency_cm-1": 313, "symmetry": "Bg", "relative_intensity": null, "raman_active": true, "kinetic_energy": "V 87%"}, {"frequency_cm-1": 316, "symmetry": "Ag", "relative_intensity": null, "raman_active": true, "kinetic_energy": "V 79%, Se 21%"}, {"frequency_cm-1": 320, "symmetry": "Bg", "relative_intensity": null, "raman_active": true, "kinetic_energy": "V 58%, Se 42%"}, {"frequency_cm-1": 321, "symmetry": "Bu (⊥ b)", "relative_intensity": 66, "raman_active": false, "kinetic_energy": "V 76%, Se 24%"}, {"frequency_cm-1": 324, "symmetry": "Au (∥ b)", "relative_intensity": 2, "raman_active": false, "kinetic_energy": "V 77%, Se 23%"}, {"frequency_cm-1": 329, "symmetry": "Bg", "relative_intensity": null, "raman_active": true, "kinetic_energy": "Se 74%, V 26%", "motion": "stretches Se–Se"}, {"frequency_cm-1": 333, "symmetry": "Ag", "relative_intensity": null, "raman_active": true, "kinetic_energy": "Se 69%, V 31%", "motion": "stretches Se–Se"}, {"frequency_cm-1": 344, "symmetry": "Au (∥ b)", "relative_intensity": 12, "raman_active": false, "kinetic_energy": "Se 54%, V 46%"}, {"frequency_cm-1": 345, "symmetry": "Bu (⊥ b)", "relative_intensity": 3, "raman_active": false, "kinetic_energy": "Se 54%, V 46%"}]}, "ground_state": {"method": "r²SCAN+rVV10", "program": "dft", "energy_above_hull_meV_per_atom": 0, "magnetic_order": "antiferromagnetic"}, "notes_on_the_results": {"notes": ["HSE06 gave no electronic permittivity. The response to a field didn't converge with the k-points of our usual mesh, and no finer one was run. So PBEsol stood in for HSE06, with a U of 2.4 eV on V. In our tests PBEsol+U's value was 8 to 34% above HSE06's in seven magnets, and 81% in one with a narrow gap, so it doesn't compare well with another crystal's in HSE06.", "The Born charges, as means over directions and each element's atoms, are 0.81 for V and −0.18 for Se. A line's dipole needn't follow from the mean Born charges, since their principal values run from 0.10 to 1.97 for V and from −2.42 to 3.57 for Se.", "The lowest vibration at Γ, at 18 cm⁻¹, is too near zero to tell whether the crystal would distort.", "The remaining notes are on the crystal's structure and ground state.", "The crystal's relaxation began in space group P-1 with 22 atoms in the primitive cell, and ended within 0.03 Å of the higher symmetry of space group C2/c."]}, "run_times": {"this_property": ["r²SCAN+rVV10 finite-difference Γ-point phonons with their ground state (44 atoms, 24 k-points, spin-polarised): 76 min on 16 vCPUs (AMD EPYC).", "r²SCAN+rVV10 single point with Berry-phase polarisation, 67 runs (44 atoms, 60 k-points, spin-polarised): 87 s to 13 min each on 16 vCPUs, summing to 4.6 h.", "HSE06 single point (44 atoms, 8 k-points, spin-polarised): 3.1 min on 16 vCPUs (AMD EPYC).", "HSE06 DFPT permittivity and Born charges with their ground state (44 atoms, 8 k-points, spin-polarised): 8.8 h on 32 vCPUs (Intel Xeon).", "PBEsol+U single point, 3 runs (44 atoms, spin-polarised): from 15 s (12 k-points) to 1.9 min (40 k-points) on 16 vCPUs, summing to 2.4 min.", "PBEsol+U search for the lowest filling of the orbitals (44 atoms, 4 k-points, spin-polarised, light settings): 94 s on 4 vCPUs (Intel Xeon).", "PBEsol+U single point with band energies, 2 runs (44 atoms, 40 k-points, spin-polarised): 7.0 min (bands at 107 k-points) and 8.3 min (bands at 39 k-points) on 16 vCPUs (Intel Xeon).", "PBEsol+U DFPT permittivity and Born charges with their ground state (44 atoms, 24 k-points, further k-points of its own for the field's response, spin-polarised): 18 min on 16 vCPUs (Intel Xeon).", "Together these used 386 vCPU-hours."]}}